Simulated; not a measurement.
{"formula": "HgCd3S4", "space_group": "P-43m", "property": "phonon spectrum", "method": {"name": "harmonic phonons by finite displacements in r²SCAN+rVV10", "program": "The DFT code for the forces and phonopy 4.13 for the interpolation, with our own scripts for the force constants and sums", "known_error": "In our tests of r²SCAN on insulators without moments, the highest optical frequency at Γ, without any longitudinal shift, was typically 1.3% from the measured one (91 crystals) and the entropy at 298 K 1.2% (62), with nine in ten within about 6 and 4%, but one soft polar mode was 30% too low."}, "notes": ["The force constants are from frozen waves at 5 distinct wavevectors, on a superlattice that is at least 16 Å across.", "The LO–TO splitting is from Born charges and ε∞ found by perturbation theory with r²SCAN.", "The sums over the modes are given whether or not the crystal survives to each temperature, and leave out anharmonicity and thermal expansion.", "An instability between the calculated wavevectors could be missed, as could a weak one to a uniform strain.", "The Debye temperature is that of a Debye spectrum with the same mean frequency, and can lie far from the usual one, which rests on the sound waves.", "The dispersion's lines are in the reciprocal axes of the conventional cell, and run from Γ up to the wave that doubles the primitive cell. A point with * is interpolated, which is least sure for the lowest branches, and can make a real mode imaginary. At ζ = 0 the longitudinal modes have their shift for that direction.", "The values leave out spin–orbit coupling.", "The remaining notes are on the crystal's structure and ground state.", "Without spin–orbit coupling, a narrow gap in r²SCAN+rVV10 of a compound of Sb, Te, Hg or Tl can be too wide as well as too narrow."], "structure": {"cell": {"a": 5.861}, "sites": [["Hg", "1a", 0, 0, 0], ["Cd", "3c", 0, 0.5, 0.5], ["S", "4e", 0.2518, 0.2518, 0.2518]], "relaxed_in": "r²SCAN+rVV10", "starting_structure": "a calculated one from the Alexandria database"}, "values": {"has_imaginary_modes": false, "highest_frequency_cm-1": 301, "optical_frequencies_at_gamma_cm-1": [31, 31, 31, 50, 50, 50, 137, 137, 137, 218, 218, 218, 270, 270, 270, 278, 278, 278, 284, 290, 290], "frequencies_at_zone_boundary_cm-1": {"R": [25, 25, 25, 36, 36, 38, 38, 38, 121, 121, 121, 136, 231, 231, 231, 254, 254, 255, 255, 255, 295, 301, 301, 301], "M": [30, 30, 41, 42, 43, 63, 63, 67, 110, 110, 115, 122, 236, 236, 255, 257, 266, 270, 272, 272, 287, 294, 296, 296], "X": [30, 30, 40, 44, 44, 59, 64, 64, 92, 103, 127, 127, 239, 239, 259, 259, 272, 276, 278, 278, 278, 292, 293, 294]}, "dispersion_cm-1": {"(ζ, 0, 0)": {"ζ = 0": [0, 0, 0, 31, 31, 32, 50, 50, 50, 137, 137, 137, 218, 218, 264, 270, 270, 278, 278, 278, 284, 289, 290, 290], "ζ = 1/8*": [10, 10, 26, 33, 33, 35, 51, 52, 52, 134, 135, 135, 220, 220, 264, 270, 270, 277, 277, 277, 283, 290, 291, 291], "ζ = 1/4*": [20, 20, 34, 39, 39, 54, 55, 56, 56, 126, 132, 132, 226, 226, 266, 267, 267, 277, 277, 277, 281, 291, 292, 293], "ζ = 3/8*": [27, 27, 38, 43, 43, 58, 62, 62, 77, 114, 129, 129, 235, 235, 263, 263, 270, 278, 278, 278, 278, 292, 293, 294], "ζ = 1/2": [30, 30, 40, 44, 44, 59, 64, 64, 92, 103, 127, 127, 239, 239, 259, 259, 272, 276, 278, 278, 278, 292, 293, 294]}, "(ζ, ζ, 0)": {"ζ = 0": [0, 0, 0, 31, 31, 32, 50, 50, 50, 137, 137, 137, 218, 218, 264, 270, 270, 278, 278, 278, 284, 289, 290, 290], "ζ = 1/8*": [9, 21, 32, 33, 36, 42, 50, 53, 55, 132, 134, 134, 220, 223, 265, 268, 269, 276, 277, 278, 283, 291, 291, 292], "ζ = 1/4*": [19, 34, 37, 38, 49, 52, 59, 63, 74, 121, 126, 130, 226, 234, 263, 265, 268, 271, 274, 280, 283, 291, 294, 295], "ζ = 3/8*": [27, 35, 40, 40, 49, 60, 61, 66, 98, 112, 120, 125, 233, 241, 259, 259, 262, 268, 272, 278, 286, 292, 296, 297], "ζ = 1/2": [30, 30, 41, 42, 43, 63, 63, 67, 110, 110, 115, 122, 236, 236, 255, 257, 266, 270, 272, 272, 287, 294, 296, 296]}, "(ζ, ζ, ζ)": {"ζ = 0": [0, 0, 0, 31, 31, 32, 50, 50, 50, 137, 137, 137, 218, 218, 264, 270, 270, 278, 278, 278, 284, 289, 290, 290], "ζ = 1/8*": [14, 14, 34, 34, 37, 49, 55, 56, 56, 131, 131, 134, 222, 222, 267, 268, 268, 275, 278, 278, 282, 292, 292, 292], "ζ = 1/4": [25, 25, 38, 38, 43, 47, 63, 63, 94, 121, 121, 129, 230, 230, 261, 261, 263, 267, 274, 274, 285, 295, 295, 296], "ζ = 3/8*": [27, 27, 37, 38, 38, 42, 51, 51, 115, 119, 119, 131, 232, 232, 243, 255, 255, 259, 262, 262, 292, 299, 299, 300], "ζ = 1/2": [25, 25, 25, 36, 36, 38, 38, 38, 121, 121, 121, 136, 231, 231, 231, 254, 254, 255, 255, 255, 295, 301, 301, 301]}}, "density_of_states": {"bin_width_cm-1": 20, "percent_of_modes": [1, 14, 13, 6, 1, 6, 8, 0, 0, 0, 0, 8, 6, 19, 16, 0]}, "mean_frequency_cm-1": 169, "mean_frequency_by_element_cm-1": {"Hg": 57, "Cd": 99, "S": 249}, "debye_temperature_of_the_mean_frequency_K": 323, "widest_gap_cm-1": 81, "branch_groups": [{"branches": 12, "range_cm-1": [0, 137], "kinetic_energy_percent": {"Cd": 66, "Hg": 24, "S": 10}}, {"branches": 12, "range_cm-1": [218, 301], "kinetic_energy_percent": {"S": 90}}], "zero_point_energy_meV_per_atom": 31.3, "vibrational_free_energy_meV_per_atom": {"50 K": 30, "100 K": 23, "200 K": -1, "298 K": -36, "600 K": -185, "1000 K": -442}, "vibrational_entropy_J_per_K_mol_atoms": {"50 K": 8.2, "100 K": 16.6, "200 K": 29.5, "298 K": 38.5, "600 K": 55.2, "1000 K": 67.8}, "isochoric_heat_capacity_J_per_K_mol_atoms": {"50 K": 9.4, "100 K": 15.4, "200 K": 21.4, "298 K": 23.2, "600 K": 24.5, "1000 K": 24.8}, "isochoric_specific_heat_at_298_K_J_per_g_K": 0.278, "mean_on_site_force_constant_N_per_m": {"Hg": 70, "Cd": 97, "S": 126}, "rms_displacement_along_one_axis_at_298_K_Å": {"Hg": 0.178, "Cd": 0.148, "S": 0.134}, "rms_displacement_along_one_axis_at_0_K_Å": {"Hg": 0.047, "Cd": 0.048, "S": 0.054}}, "ground_state": {"method": "r²SCAN+rVV10", "program": "dft", "energy_above_hull_meV_per_atom": 15, "magnetic_order": "none"}, "notes_on_the_results": {"notes": ["The optical frequencies at Γ are without the shift of the longitudinal modes, which takes none above the highest.", "The zone's boundary is listed only where a wave doubles the cell. The softest mode there has 75% of its kinetic energy on Hg and 16% on Cd. Hg moves furthest."]}, "run_times": {"this_property": ["r²SCAN+rVV10 single point, 5 runs (8 atoms, 128 k-points): 12 to 28 s each on 4 vCPUs (AMD EPYC), summing to 2.0 min.", "r²SCAN+rVV10 single point, 16 runs: from 12 s (16 atoms, 64 k-points) to 93 s (32 atoms, 32 k-points) on 16 vCPUs, summing to 7.3 min.", "r²SCAN DFPT permittivity and Born charges with their ground state (8 atoms, 108 k-points, 500-point k-mesh for the density and further k-points of its own for the field's response): 65 s on 4 vCPUs (AMD EPYC).", "phonopy, phonon spectrum and thermal properties from given force constants (8 atoms): 2 s on 4 vCPUs (AMD EPYC).", "phonopy, phonon density of states from given force constants (8 atoms): 2 s on 4 vCPUs (AMD EPYC).", "phonopy, phonon dispersion from given force constants (8 atoms): 1 s on 4 vCPUs (AMD EPYC).", "Together these used 2.2 vCPU-hours."]}}